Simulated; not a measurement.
{"formula": "Fe2SiO4", "space_group": "Pmc2_1", "property": "the elastic constants, and the bulk, shear and Young's moduli", "method": {"name": "small strains, starting from the crystal as relaxed in optB88-vdW", "program": "VASP 6.6.1", "run_in": "optB88-vdW", "as_run": ["VASP strained the relaxed crystal, in optB88-vdW."], "in_general": "The cell is strained slightly along each independent direction, its atoms are relaxed, and the elastic constants are read from the stresses, in the ground state's own method and magnetic order. The moduli are Hill's means for a dense polycrystal at 0 K. They say how a perfect crystal gives at first, and nothing of when it yields or breaks. Our DFT code, VASP or ABINIT gives the forces and stresses, and our own scripts fit the constants to them. Outside our DFT code they also relax the atoms, and they correct VASP's stress for its cutoff.", "caveats": ["The ground state's runs didn't search the filling of the open d or f shell, so a state of lower energy, perhaps with a gap, may have been missed."]}, "notes": ["VASP strained the relaxed crystal, in optB88-vdW."], "structure": {"cell": {"a": 5.897, "b": 4.943, "c": 10.383}, "sites": [["Fe", "2a", 0, 0.2284, 0], ["Fe", "2b", 0.5, 0.2696, 0.4479], ["Fe", "4c", 0.2221, 0.2421, 0.7187], ["Si", "2a", 0, 0.3266, 0.3226], ["Si", "2b", 0.5, 0.1808, 0.1314], ["O", "2a", 0, 0.0012, 0.8263], ["O", "2a", 0, 0.4369, 0.1711], ["O", "2b", 0.5, 0.0422, 0.2771], ["O", "2b", 0.5, 0.4888, 0.6307], ["O", "4c", 0.2202, 0.4782, 0.3892], ["O", "4c", 0.2806, 0.0286, 0.0603]], "relaxed_in": "optB88-vdW", "starting_structure": "a measured one from the Crystallography Open Database"}, "values": {"bulk_modulus_in_GPa": null, "shear_modulus_in_GPa": null, "Young's_modulus_in_GPa": null}, "notes_on_the_results": {"notes": ["Stiffness: no result. A strained cell's calculation didn't finish."]}, "run_times": {"this_calculation": ["The learned potential PET-OMat, finite-difference Hessian to precondition DFT's relaxation (28 atoms): 22 s on 4 vCPUs (AMD EPYC).", "VASP, optB88-vdW relaxation in a fixed cell for the elastic constants, unfinished (28 atoms, 720 k-points, spin-polarised): 10 h on 32 vCPUs (AMD EPYC).", "Together these used 320 vCPU-hours."]}}